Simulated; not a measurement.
{"formula": "Cs4Au6S5", "space_group": "P31m", "property": "orbital make-up of the electronic states", "method": {"name": "r²SCAN+rVV10, with Löwdin's projections of the states", "program": "our DFT code", "known_error": "In our tests on 61 crystals, our DFT code and VASP agreed within 0.05 eV on a centre and 1 point on a share nine times in ten, but another choice of orbitals often changes a share by 10 to 60% of itself, and typically moves a centre by 0.1 eV, or by 0.3 for an early metal's d and 0.7 for a metal's p."}, "notes": ["Our DFT code projects the states on free atoms' orbitals, made orthogonal by Löwdin's method, and our own script averages over energy, so counts and shares are approximate.", "A shell's centre is the mean energy of the middle 80% of its filled states, over all its element's atoms, and its marks are the means around their 10% and 90% points. Its count includes its share of the bonds, so a formally empty shell has one too.", "Energies are from the valence-band top, and states are counted down to −12 eV, or −17 for Cs 5p and S 3p. A shell may have gaps between its marks, so its centre is a mean and needn't be a level. Weight in a distant band can pull a mark far out, and the centre too.", "The shares of the highest filled and the lowest empty state are means over any states that are degenerate with them. Those within 0.3 eV can differ, since a flatter band nearby can outweigh that state.", "The empty d shell of Cs isn't projected on, so the other atoms' shares take in part of that weight.", "These states are calculated without spin–orbit coupling, which would split Au 5d and Cs 5p.", "The remaining notes are on the crystal's structure and ground state.", "The gap in r²SCAN+rVV10 is typically 20 to 30% too narrow, by our tests.", "With spin–orbit coupling a gap in r²SCAN+rVV10 is usually too narrow, so it needn't be nearer the real one than the gap without."], "caution": "Some of these results are doubtful; see the notes after them.", "values": {"filled_shells": {"Cs 5p": {"electrons_per_atom": 6.0, "centre_eV": -8.06, "lower_mark_eV": -8.2, "upper_mark_eV": -7.5}, "Au 5d": {"electrons_per_atom": 9.6, "centre_eV": -3.05, "lower_mark_eV": -4.8, "upper_mark_eV": -1.6}, "S 3p": {"electrons_per_atom": 4.9, "centre_eV": -2.52, "lower_mark_eV": -5.7, "upper_mark_eV": -0.2}}, "shares_within_0.3_eV_of_the_valence_band_top_percent": {"S 3p": 68, "Au 5d": 25, "the rest": 8}, "shares_within_0.3_eV_of_the_conduction_band_bottom_percent": {"S 3p": 5, "Au 5d": 1, "the rest": 93}, "shares_of_the_highest_filled_state_percent": {"S 3p": 71, "Au 5d": 23, "the rest": 5}, "shares_of_the_lowest_empty_state_percent": {"S 3p": 6, "Au 5d": 1, "the rest": 94}}, "structure": {"cell": {"a": 10.245, "c": 5.195}, "sites": [["Cs", "1a", 0, 0, 0], ["Cs", "3c", 0.3987, 0, 0.2852], ["Au", "6d", 0.1703, 0.7166, 0.7622], ["S", "2b", "1/3", "2/3", 0.9953], ["S", "3c", 0.7509, 0, 0.5215]], "relaxed_in": "r²SCAN+rVV10", "starting_structure": "a measured one from the Crystallography Open Database"}, "ground_state": {"method": "r²SCAN+rVV10", "program": "our DFT code", "energy_above_hull_meV_per_atom": 0, "magnetic_order": "none"}, "notes_on_the_results": {"notes": ["The highest energy at which Cs 5p holds most of the states is −7.73 eV, and the next band begins 1.65 eV above that.", "The rest of the states lies in shells that aren't named, such as most elements' outer s, or in no orbital, as between the atoms. At the conduction-band bottom it is so large that the named shells are a poor description. Most metals' empty p shells aren't projected on, so their neighbours' counts and shares take in part of that weight."]}, "run_times": {"this_property": ["Our DFT code, r²SCAN+rVV10 single point with density of states (15 atoms, 45 k-points, 539-point k-mesh for the density of states): 51 s on 16 vCPUs (AMD EPYC)."]}}